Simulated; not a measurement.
{"formula": "LaCu3Fe4O12", "space_group": "Im-3", "property": "magnetocrystalline anisotropy and orbital moments", "method": {"name": "r²SCAN with spin–orbit coupling, by second variation with a local stand-in for r²SCAN's exchange–correlation kernel in the spins' response", "program": "dft", "known_error": "We haven't tested its orbital moments against measurements."}, "notes": ["In the calculated order, spins are opposed in all of the Fe–Fe pairs at 3.71 Å and in none at 5.25 Å. The real crystal's pattern can be another.", "Spin–orbit coupling is added to the collinear state by second variation. In r²SCAN the spin moments within atomic spheres are Fe ±3.74 μB. This calculation leaves out the U, so its moments and gap differ from the ground state's. Without spin–orbit coupling, and on a rough k-mesh, the gap is about 0.5 eV.", "The crystal and its order are cubic, so to second order in the coupling no direction is favoured. The fourth-order constant that is left isn't calculated.", "Orbital moments are means over a site's atoms, within atomic spheres, in second variation, and positive where parallel to the atom's spin.", "The finest k-mesh has 54 points, with 221 empty bands and a smearing of 0.05 eV.", "The remaining notes are on the crystal's structure and ground state.", "The measured crystal that matches it was made under high pressure, and may be only metastable at normal pressure.", "In our tests on oxides, the gap in r²SCAN with a U missed measured ones by 0.5 eV on average, and was about as often too wide as too narrow.", "r²SCAN+U can choose the wrong magnetic order, or give one to a crystal that really has none."], "structure": {"cell": {"a": 7.425}, "sites": [["La", "2a", 0, 0, 0], ["Cu", "6b", 0, 0.5, 0.5], ["Fe", "8c", 0.25, 0.25, 0.25], ["O", "24g", 0, 0.1673, 0.313]], "relaxed_in": "r²SCAN+U (U = 2.5 eV on Fe)", "starting_structure": "a measured one from the Crystallography Open Database"}, "values": {"anisotropy_constant_MJ_per_m3": null, "orbital_moments_μB": {"spins along a": {"Fe": 0.015}}}, "ground_state": {"method": "r²SCAN+U", "program": "dft", "energy_above_hull_meV_per_atom": 0, "magnetic_order": "antiferromagnetic"}, "run_times": {"this_property": ["r²SCAN single point with force-theorem magnetic anisotropy, 2 runs (40 atoms, spin-polarised): 42 s (3×3×3 k-mesh) and 57 s (54 k-points) on 16 vCPUs."]}}